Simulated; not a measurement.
{"formula": "BaSrNb4O12", "space_group": "P4/mmm", "property": "surface energy and band edges", "of": {"face": "(0 0 1)", "termination": "half a plane of BaO2, with Nb2O4 at 2.02 Å beneath it as cut"}, "method": {"name": "r²SCAN on a slab, with HSE06 for the band edges that are marked so", "program": "dft", "known_error": "In our tests on ten faces, ionisation energies were on average 0.4 eV off in HSE06 and 0.8 in r²SCAN, and up to 1.1 and 1.7 too low (MgO), and seven faces' affinities 0.3 and 0.4 eV off on average, and up to 0.9 and 1.2; the surface energy is untested."}, "notes": ["The band edges are the crystal's own, and leave out the face's states in the gap.", "The cut leaves half of one plane on each side, and a face that ends in a whole plane can have very different values.", "The cut breaks 15.8 Ba–O (2.81 to 2.85 Å) and 6.3 Nb–O (2.00 Å) bonds per nm², for the two new faces together.", "The slab is bare and stoichiometric. A learned potential (PET-OMat) chose its cut and starting positions, from which r²SCAN relaxed it, with its middle held. A reconstruction may have been missed.", "The remaining notes are on the crystal's structure and ground state.", "The gap in r²SCAN is typically 20 to 30% too narrow, by our tests."], "caution": "Some of these results are doubtful; see the notes after them.", "structure": {"cell": {"a": 5.622, "c": 7.949}, "sites": [["Ba", "1a", 0, 0, 0], ["Sr", "1d", 0.5, 0.5, 0.5], ["Nb", "4i", 0, 0.5, 0.252], ["O", "2e", 0, 0.5, 0.5], ["O", "2f", 0, 0.5, 0], ["O", "8r", 0.2518, 0.2518, 0.2546]], "relaxed_in": "r²SCAN", "starting_structure": "a calculated one from the Materials Project", "slab": {"atoms": 108, "thickness_A": 23.8, "surface_cell": {"a": 5.62, "b": 11.24, "gamma": 90.0}}}, "values": {"surface_energy_J_per_m2": 0.76, "ionisation_energy_eV": 5.5, "electron_affinity_eV": 3.62, "ionisation_energy_hse06_eV": 6.24, "electron_affinity_hse06_eV": 3.48, "gap_at_face_eV": 1.67, "filled_surface_states_above_valence_top_eV": 0.21, "tensile_surface_stress_averaged_over_directions_N_per_m": 1.5, "outer_atoms_move_out_from_slab_middle_A": {"Ba": 0.1, "O": 0.01}}, "ground_state": {"method": "r²SCAN", "program": "dft", "energy_above_hull_meV_per_atom": 86, "magnetic_order": "none"}, "notes_on_the_results": {"notes": ["The surface energy isn't converged with thickness: a thinner slab gives 0.87 J/m².", "Relaxed in a learned potential, the crystal itself gains a little by distorting, which may have lowered this surface energy by up to 0.05 J/m².", "The surface stress isn't converged with thickness: a thinner slab gives 1.8 N/m.", "Another cut of this face gives 0.84 J/m²."]}, "run_times": {"this_property": ["The learned potential PET-OMat, first guess at the structure, which DFT may not use (18 atoms): 10 s on 4 vCPUs (AMD EPYC).", "The learned potential PET-OMat, screening and relaxations of candidate slabs, 4 runs (at most 128 atoms): from 61 s (1 face) to 8.7 min (12 faces) on 16 vCPUs (AMD EPYC), summing to 13 min.", "r²SCAN single point, 16 runs: from 14 s (36 atoms, 12 k-points, cell with vacuum) to 5.0 min (90 atoms, 49 k-points, cell with vacuum) on 16 vCPUs, summing to 16 min.", "r²SCAN single point, 5 runs: from 9 s (18 atoms, 60 k-points) to 52 s (18 atoms, 66 k-points) on 4 vCPUs, summing to 2.5 min.", "r²SCAN relaxation in a fixed cell, 8 runs (cell with vacuum): from 22 s (36 atoms, 9 k-points, 9 steps) to 2.1 min (144 atoms, 4 k-points, 9 steps) on 16 vCPUs, summing to 9.7 min.", "r²SCAN single point with band energies, 4 runs (cell with vacuum): from 72 s (54 atoms, 12 k-points, bands at 22 k-points) to 3.8 min (144 atoms, 6 k-points, bands at 14 k-points) on 16 vCPUs, summing to 9.4 min.", "r²SCAN single point with band energies (18 atoms, 32 k-points, bands at 1 k-point): 15 s on 4 vCPUs (Intel Xeon).", "HSE06 single point, 5 runs: from 18 s (18 atoms, 32 k-points) to 4.7 min (72 atoms, 6 k-points, cell with vacuum) on 16 vCPUs, summing to 13 min.", "Together these used 16 vCPU-hours.", "These runs were for 5 cuts of its faces together."]}}